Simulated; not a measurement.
{"formula": "Ti2ZnB2", "space_group": "Cmmm", "property": "surface energy and work function", "of": {"face": "(0 0 1)", "terminations": ["ZnB2, with 2 Ti at 1.62 Å beneath it as cut", "2 Ti, with ZnB2 at 1.62 Å beneath it as cut"]}, "method": {"name": "r²SCAN on a slab", "program": "dft", "known_error": "In our r²SCAN tests, work functions were 0.2 eV too low on average and up to 0.7 (37 faces of 16 crystals), and five elements' mean surface energies within 21% of measurement; compounds' are untested."}, "notes": ["The surface stress is rough: in our test on one face of a metal, it went from 0.8 to 1.9 N/m with the mesh and the thickness.", "The cut breaks 35.0 Ti–B (2.32 to 2.36 Å), 23.4 Ti–Zn (2.74 Å) and 11.7 Ti–Ti (3.25 Å) bonds per nm², for the two new faces together.", "The slab's two sides differ, so its energy and stress are their means, and any pair of numbers is in the order of the terminations.", "The slab is bare and stoichiometric. A learned potential (PET-OMat) chose its cut and starting positions, from which r²SCAN relaxed it, with its middle held. A reconstruction may have been missed, and no other thickness was tried."], "values": {"mean_surface_energy_J_per_m2": 3.09, "work_function_eV": [4.16, 4.09], "mean_tensile_surface_stress_averaged_over_directions_N_per_m": 1.2, "outer_atoms_move_out_from_slab_middle_A": [{"Zn": -0.07, "B": -0.16}, {"Ti": -0.04}]}, "structure": {"cell": {"a": 3.024, "b": 11.325, "c": 3.249}, "sites": [["Ti", "4i", 0, 0.1414, 0], ["Zn", "2c", 0.5, 0, 0.5], ["B", "4j", 0, 0.2877, 0.5]], "relaxed_in": "r²SCAN", "starting_structure": "a calculated one, made by putting other elements into a structure from the Materials Project or the Crystallography Open Database and relaxing it with the learned potential PET-OMat", "slab": {"atoms": 25, "thickness_A": 16.2, "surface_cell": {"a": 3.02, "b": 5.86, "gamma": 105.0}}}, "ground_state": {"method": "r²SCAN", "program": "dft", "energy_above_hull_meV_per_atom": 8, "magnetic_order": "none"}, "run_times": {"this_property": ["The learned potential PET-OMat, first guess at the structure, which DFT may not use (5 atoms): 12 s on 4 vCPUs (Intel Xeon).", "The learned potential PET-OMat, screening and relaxations of candidate slabs, 3 runs (at most 112 atoms): from 62 s (1 face) to 1.9 min (14 faces) on 16 vCPUs (AMD EPYC), summing to 4.0 min.", "r²SCAN relaxation in a fixed cell, 4 runs (cell with vacuum): from 41 s (15 atoms, 144 k-points, 5 steps) to 65 s (25 atoms, 84 k-points, 5 steps) on 16 vCPUs, summing to 3.8 min.", "r²SCAN single point, 5 runs: from 22 s (25 atoms, 170 k-points, cell with vacuum) to 94 s (25 atoms, 180 k-points, cell with vacuum) on 16 vCPUs, summing to 3.9 min.", "r²SCAN single point, 3 runs (5 atoms): from 40 s (3,600 k-points) to 42 s (3,672 k-points) on 4 vCPUs (Intel Xeon), summing to 2.0 min.", "Together these used 3.3 vCPU-hours.", "These runs were for 4 cuts of its faces together."]}}